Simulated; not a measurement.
{"formula": "ZnWF6", "space_group": "R-3", "property": "magnetic ground state among collinear orders", "method": {"name": "r²SCAN+U (U = 3 eV on W)", "program": "dft", "known_error": "On oxides and halides with a U in our tests, it told rightly whether a magnet has a net moment or is an antiferromagnet in 158 of 184, missed measured ordered moments by 0.3 μB on average, and gave an order to 10 of 11 that really have none. Its competing phases and elements may have used any of our builds. Put on one zero, their energies agreed within 0.13 meV per atom in nine of ten, but about one magnetic run in fifty ended in another state."}, "notes": ["The moments are spins alone, and a site's is that within a sphere whose radius is about 0.4 of its atom's shortest bond. That holds only a third to three quarters of a 4d or 5d ion's spin.", "The values with spin–orbit coupling rest on a further run, with no atom moved and the spins started along c. All the others leave it out.", "The gap in r²SCAN+U may be too narrow, but a U on Mo or W can also open a gap in a crystal that is really a metal.", "The magnetic orders were compared without spin–orbit coupling, which is strong on W, and can change which is lowest."], "caution": "Some of these results are doubtful; see the notes after them.", "structure": {"cell": {"a": 5.075, "c": 14.202}, "sites": [["Zn", "3a", 0, 0, 0], ["W", "3b", 0, 0, 0.5], ["F", "18f", 0.0069, 0.3712, 0.2503]], "relaxed_in": "r²SCAN+U (U = 3 eV on W)", "starting_structure": "a calculated one from the Materials Project"}, "values": {"magnetic_order": "ferromagnetic", "kind_of_order_is_decided_in_this_method": false, "net_moment_μB_per_formula_unit": 2.0, "magnetisation_T": 0.22, "site_moments_μB": {"W": 0.96}, "with_spin_orbit": {"sizes_of_spin_moments_μB": {"W": 0.93}, "net_spin_moment_μB_per_formula_unit": 1.94}, "without_it_on_the_same_k_points": {"sizes_of_spin_moments_μB": {"W": 0.96}, "net_spin_moment_μB_per_formula_unit": 2.0}, "list_of_orders": [{"order": "spins opposed in 2/3 of the W–W pairs at 5.08 Å and 1/3 at 5.57 Å", "energy_meV_per_magnetic_atom": -0.3}, {"order": "spins opposed in 2/3 of the W–W pairs at 5.08 Å and 2/3 at 5.57 Å", "energy_meV_per_magnetic_atom": -0.2}, {"order": "parallel spins", "energy_meV_per_magnetic_atom": 0}, {"order": "spins opposed in none of the W–W pairs at 5.08 Å and all at 5.57 Å", "energy_meV_per_magnetic_atom": 0.3}]}, "ground_state": {"method": "r²SCAN+U", "program": "dft", "energy_above_hull_meV_per_atom": 0}, "notes_on_the_results": {"notes": ["By their coarse meshes of k-points, the list's energies can be several meV off.", "The lowest orders that were compared lie within 1 meV per magnetic atom of each other, so in this method the crystal would order only below about 10 K, if at all, unless other pairs of spins couple more strongly.", "In a separate calculation of its elastic constants at 0 K, a strain lowered the structure's energy, so it came out mechanically unstable. These values are for it undistorted.", "The magnetic order is undecided, since the lowest states are too close to rank with confidence. One of them has opposed spins and no net moment, and the values are for another.", "No state is clearly lower than this one, of those found from five collinear starts. The list's distances and energies, per W, are from rougher runs with fewer k-points, on the structure relaxed from parallel spins. With the full k-points, and relaxed only where that promised a gain, the best other state lies 0.3 meV per W lower. That is so slight that parallel spins are shown by convention. The gap depends on the order: in r²SCAN+U and on the same k-points, another state, with opposed spins and no net moment, has a gap that is 0.05 eV wider. The list leaves out the state without moments, which lies at +2168.", "The electrons with a U may settle in several states, and this is the lowest that a search found in this cell."]}}